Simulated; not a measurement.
{"material": "amorphous Mg₅₀Al₄₀Si₁₀ oxide", "nominal_atomic_percent": {"Al": 17.39, "Mg": 21.74, "O": 56.52, "Si": 4.35}, "how_its_cells_were_made": "The learned potential PET-MAD-S 1.6 cooled 6 melts of about 100 atoms (starting temperature 2800 to 3500 K) at 63 to 78 K/ps, with its pressure corrected to DFT's, to 45% of their starting temperature, and then to 300 K in a few ps. VASP, in r²SCAN+rVV10 without spin, then relaxed each glass's atoms and volume at 0 K. Springs kept the hot anions from pairing. So fast a quench leaves more disorder than a real glass has, and the composition may really crystallise or unmix.", "cell": "Number 1 of 6. One cell's values scatter about the glass's.", "atoms_in_the_cell": {"Al": 18, "Mg": 22, "O": 57, "Si": 4}, "structure": {"method": "A learned potential's quench, last relaxed in r²SCAN+rVV10 by our DFT code.", "cubic_cell_side_angstrom": 10.487, "positions_angstrom": {"Al": [[7.44, 2.63, 0.49], [8.65, 5.62, 7.26], [1.51, 2.4, 4.31], [7.23, 5.65, 9.92], [10.07, 4.97, 4.21], [7.74, 6.01, 4.67], [2.3, 4.77, 5.62], [4.31, 2.18, 2.59], [6.43, 8.43, 3.58], [0.39, 0.89, 9.08], [5.19, 4.42, 1.53], [0.1, 7.06, 9.18], [3.13, 10.47, 4.22], [0.02, 3.8, 10.15], [4.13, 9.48, 1.67], [8.07, 0.45, 2.88], [3.42, 6.68, 0.66], [3.19, 1.03, 7.81]], "Mg": [[6.81, 8.16, 0.57], [2.82, 6.69, 8.15], [0.35, 6.82, 6.26], [5.15, 8.57, 8.88], [8.4, 5.08, 1.81], [4.75, 5.68, 3.89], [10.2, 2.35, 1.95], [1.64, 4.49, 2.35], [2.4, 9.42, 9.51], [7.71, 0.1, 8.87], [3.9, 3.89, 9.43], [2.56, 1.88, 0.48], [7.31, 2.9, 7.73], [10.32, 9.79, 0.84], [9.73, 8.66, 4.26], [5.7, 6.01, 7.54], [0.07, 3.18, 6.99], [0.98, 10.03, 6.08], [5.12, 0.82, 9.92], [5.62, 0.57, 5.6], [2.0, 7.67, 3.78], [7.02, 2.97, 4.0]], "O": [[7.19, 5.94, 6.32], [7.15, 1.75, 2.0], [6.33, 3.02, 5.88], [1.44, 5.45, 4.22], [8.21, 4.55, 3.75], [7.91, 6.57, 0.72], [7.7, 1.16, 4.51], [9.51, 7.03, 7.79], [3.51, 5.76, 9.69], [6.39, 9.66, 9.9], [4.06, 4.44, 5.43], [5.68, 8.79, 2.07], [5.71, 8.96, 5.13], [3.43, 9.68, 5.81], [6.64, 4.3, 0.55], [1.91, 6.5, 1.57], [4.47, 7.58, 7.21], [7.89, 4.68, 8.57], [1.84, 5.72, 6.94], [1.68, 3.15, 5.88], [4.57, 0.98, 3.92], [0.97, 8.31, 5.29], [4.14, 0.73, 1.25], [3.03, 9.25, 2.99], [10.32, 7.81, 0.29], [1.15, 3.23, 0.88], [4.15, 3.22, 0.88], [1.59, 0.7, 4.56], [3.68, 8.41, 0.27], [3.75, 7.16, 4.71], [5.03, 4.13, 7.82], [7.96, 9.23, 3.31], [2.69, 2.81, 3.07], [7.12, 0.34, 6.94], [6.14, 6.85, 9.26], [0.33, 8.26, 2.65], [1.49, 0.48, 7.72], [9.03, 3.39, 0.68], [9.33, 6.72, 4.63], [9.63, 0.56, 2.15], [8.94, 2.11, 6.75], [9.77, 4.78, 6.15], [0.1, 3.26, 3.63], [4.45, 5.93, 1.88], [6.87, 1.91, 9.47], [3.35, 2.1, 9.17], [10.2, 5.63, 2.24], [1.52, 7.95, 8.69], [4.02, 10.16, 8.59], [5.4, 3.66, 3.1], [6.46, 6.68, 3.74], [1.39, 0.32, 10.48], [4.19, 1.84, 6.58], [9.51, 10.15, 5.71], [0.2, 5.4, 9.67], [0.16, 2.63, 8.87], [9.48, 10.46, 9.51]], "Si": [[4.3, 8.29, 5.72], [0.34, 7.02, 1.63], [8.4, 0.78, 5.99], [4.83, 3.35, 6.39]]}}, "density": {"method": "The volume that VASP's r²SCAN+rVV10 gave after the learned potential's quench.", "known_error": "It was 4% from the measured density (root mean square) in 45 oxide glasses and dense films.", "g_per_cm3": 2.94}, "thermal_conductivity": {"method": "Calculated by the harmonic theory of Allen and Feldman, in r²SCAN+rVV10 without spin, by our plane-wave PAW DFT code. That relaxed the cell's atoms again at its volume, to 0.003 eV/Å, and found its force constants by perturbation theory, at 500 eV and Γ. They were interpolated to 4×4×4 wavevectors, with the long-ranged forces of the Born charges. A mode's diffusivity sums its couplings to the others by the heat flux, and we gave that sum's delta function a Gaussian's standard deviation of 1.4 meV, which is four spacings of the lower half of the modes. The modes have Bose–Einstein statistics, and the structure is frozen at every temperature. Anharmonicity, the long free paths of sound waves, any electrons' heat and a film's interfaces are left out.", "known_error": "It usually reads low, and it failed its check on films. For about 55 bulk oxide glasses at room temperature, it gave a median 0.8 of the measured value, and 0.65 to 1.1 for eight in ten. About a quarter of those were measured as diffusivities, which we multiplied by our own heat capacities. For 19 oxide and nitride films the median was 0.8 too, but that range was 0.5 to 1.6, and it predicted the changes between one laboratory's films no better than assuming none. In–Zn and In–Ga–Zn oxides read 0.45 to 0.75, and no oxide of Hf or Zr could be checked. Other temperatures are nearly unchecked, and the cold values can be much lower still, as Si₃N₄'s was at 100 K.", "cautions": ["Some of these results are doubtful; see the notes after them."], "at_300_k_w_per_m_k": 1.42, "along_x_y_and_z_at_300_k_w_per_m_k": [1.38, 1.44, 1.45], "by_temperature_w_per_m_k": {"100 K": 0.619, "150 K": 0.938, "200 K": 1.16, "250 K": 1.31, "300 K": 1.42, "400 K": 1.56, "500 K": 1.63, "600 K": 1.68}, "notes_on_the_results": {"cautions": ["In this cell, halving or doubling the Gaussian changes the value at 100 K by 11%."]}}, "dielectric_response": {"method": "Perturbation theory in r²SCAN+rVV10 by our DFT code, on a shifted 2×2×2 mesh, with the ions' part from the harmonic modes at Γ. One soft mode can dominate that part in a cell.", "known_error": "These weren't themselves checked against measurements. In 356 oxide cells both constants were a median 2% above those of a method in VASP, whose static constant erred by about 25% against measured oxides. That one was 1.6 to 1.8 times too high for five of nine films with much La or Zr, and only 0.4 to 0.6 of the four highest measured constants, those of Nb₂O₅, SrTa₂O₆, LaLuO₃ and a bismuth borate.", "electronic_dielectric_constant": 2.74, "static_dielectric_constant": 8.38, "mean_born_charges_e": {"Al": 2.57, "Mg": 1.99, "O": -1.79, "Si": 3.01}}, "run_times": ["r²SCAN+rVV10 relaxation, perturbation theory with a field and Allen–Feldman sums in our DFT code (101 atoms): 400 s on 16 vCPUs (AMD EPYC)."]}